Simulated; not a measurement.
{"formula": "PbO2", "space_group": "Pbcn", "property": "Bader charges", "method": {"name": "r²SCAN, with Bader's analysis of the density", "program": "our DFT code", "known_error": "In our tests on over 100 crystals, our DFT code's and VASP's mean charges of an element differed by 0.01 e in the median, and by about 0.3 e at most, in perchlorates, where our DFT code's match a calculation with all the electrons."}, "notes": ["A Bader charge is not an oxidation state: in a salt it's usually smaller, and in an alloy it also counts how the atoms share the space.", "Our own script averages the atoms' charges, and gives any maximum of the density on a bond between two like atoms of a non-metal or metalloid to those atoms.", "Electrons between the atoms, as in an electride, count as an atom's unless the density has a maximum there.", "The values leave out spin–orbit coupling."], "caution": "The crystal's structure or ground state is in some doubt; see the notes after the results.", "values": {"mean_charges_e": {"Pb": 2.19, "O": -1.09}, "mean_basin_volumes_Å3": {"Pb": 13.9, "O": 13.6}}, "structure": {"cell": {"a": 5.045, "b": 5.949, "c": 5.478}, "sites": [["Pb", "4c", 0, 0.1791, 0.25], ["O", "8d", 0.2324, 0.0957, 0.5722]], "relaxed_in": "r²SCAN", "starting_structure": "a measured one from the Crystallography Open Database"}, "ground_state": {"method": "r²SCAN", "program": "our DFT code", "energy_above_hull_meV_per_atom": 0, "magnetic_order": "none"}, "notes_on_the_results": {"notes": ["The remaining notes are on the crystal's structure and ground state.", "The ground state's bands, in r²SCAN, touch or overlap only slightly, and that functional can close a real gap."]}, "run_times": {"this_property": ["Our DFT code, r²SCAN single point with Bader charges (12 atoms, 504 k-points): 38 s on 4 vCPUs (Intel Xeon)."]}}